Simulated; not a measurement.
{"formula": "Ba8Ag2Zn", "space_group": "C2/m", "property": "Bader charges", "method": {"name": "r²SCAN, with Bader's analysis of the density", "program": "our DFT code", "known_error": "In our tests on over 100 crystals, our DFT code's and VASP's mean charges of an element differed by 0.01 e in the median, and by about 0.3 e at most, in perchlorates, where our DFT code's match a calculation with all the electrons."}, "notes": ["Sites are numbered by element in the order of the structure's list, and are given only where an element's atoms differ by 0.05 e or more.", "A Bader charge is not an oxidation state: in a salt it's usually smaller, and in an alloy it also counts how the atoms share the space.", "Our own script averages the atoms' charges, and gives any maximum of the density on a bond between two like atoms of a non-metal or metalloid to those atoms.", "The remaining notes are on the crystal's structure and ground state.", "r²SCAN can give a metal moments that are too large, or that the real one lacks, and can choose the wrong order."], "caution": "Some of these results are doubtful; see the notes after them.", "values": {"mean_charges_e": null}, "structure": {"cell": {"a": 21.678, "b": 5.868, "c": 8.102, "beta": 102.96}, "sites": [["Ba", "4i", 0.0872, 0, 0.4258], ["Ba", "4i", 0.1643, 0, 0.974], ["Ba", "4i", 0.288, 0, 0.6649], ["Ba", "4i", 0.4596, 0, 0.1916], ["Ag", "4i", 0.3065, 0, 0.2607], ["Zn", "2a", 0, 0, 0]], "relaxed_in": "r²SCAN", "starting_structure": "a calculated one from the Alexandria database"}, "ground_state": {"method": "r²SCAN", "program": "our DFT code", "energy_above_hull_meV_per_atom": 47, "magnetic_order": "ferromagnetic"}, "notes_on_the_results": {"notes": ["A run for this analysis departs from the ground state's: a moment differs by 0.67 μB. So one of the two isn't converged, or they are in different states. For that reason its figures, which follow, don't count as the crystal's values.", "Bader charges, in e, as each element's mean: Ba +0.70, Ag −1.81 and Zn −2.01.", "Where an element's atoms differ, their charges by site are: Ba1 +0.60, Ba2 +0.86, Ba3 +0.71 and Ba4 +0.65.", "The atoms' regions have mean volumes, in Å³, of: Ba 42.3, Ag 53.1 and Zn 57.4."]}, "run_times": {"this_property": ["Our DFT code, r²SCAN single point with Bader charges, 2 runs (44 atoms, 50 k-points, spin-polarised): 71 to 92 min each on 16 vCPUs (AMD EPYC)."]}}